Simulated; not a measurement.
{"formula": "Li3CeSc2Se6", "space_group": "C2/m", "property": "refractive index and optical absorption", "method": {"name": "r²SCAN by independent particles, moved to HSE06's gap, without excitons, local fields, phonons or spin–orbit coupling", "program": "dft", "known_error": "We have no test on magnets, and in our tests on 54 other crystals with direct gaps over 1.2 eV, it missed the refractive index measured below the gap by 3% on average."}, "notes": ["Spin–orbit coupling, which is left out, splits a partly filled f shell, and may change the gap and this spectrum markedly.", "The onsets share the error of HSE06's gap. We have no test on such magnets, and in our tests on 44 magnetic insulators of 3d metals HSE06 missed the measured gap by 0.7 eV on average.", "Coordinates of k are in the reciprocal axes of the conventional cell.", "The remaining notes are on the crystal's structure and ground state.", "r²SCAN leaves the 4f electron of trivalent Ce at the Fermi level, which can make an insulator a metal. A partly filled 4f shell has several states in r²SCAN, and a calculation can end in one that is up to 0.1 eV per atom above the lowest.", "Beside the open 4f shell of trivalent Ce, Eu or Yb, the gap in r²SCAN usually opens at the 4f levels, and was 4 to 8 times too narrow in our tests on five oxides.", "r²SCAN can choose the wrong magnetic order, or give one to a crystal that really has none."], "caution": "Some of these results are doubtful; see the notes after them.", "values": {"refractive_index_at_long_wavelengths": 2.31, "electronic_permittivity": 5.35, "refractive_index_at_589_nm": 2.41, "refractive_index_at_589_nm_by_polarisation": {"perpendicular to the ab plane": 2.32, "along a": 2.45, "along b": 2.45}, "birefringence_at_long_wavelengths": 0.111, "birefringence_at_589_nm": 0.135, "abbe_number": null, "onset_of_direct_absorption_at_1_per_μm_eV": 2.78, "onset_above_band_gap_eV": 0.53, "onset_of_direct_absorption_at_10_per_μm_eV": 4.84, "direct_absorption_at_589_nm_per_μm": 0, "efficiency_of_an_ideal_solar_cell_0.5_μm_thick_by_direct_absorption_percent": 4.8}, "structure": {"cell": {"a": 6.923, "b": 11.999, "c": 6.838, "beta": 109.72}, "sites": [["Li", "2a", 0, 0, 0], ["Li", "4g", 0, 0.3315, 0], ["Ce", "2d", 0, 0.5, 0.5], ["Sc", "4h", 0, 0.1668, 0.5], ["Se", "4i", 0.227, 0, 0.7481], ["Se", "8j", 0.2406, 0.1778, 0.2551]], "relaxed_in": "r²SCAN", "starting_structure": "a calculated one from the Alexandria database"}, "ground_state": {"method": "r²SCAN", "program": "dft", "energy_above_hull_meV_per_atom": 16, "magnetic_order": "ferromagnetic", "kind_of_order_is_decided_in_this_method": false}, "notes_on_the_results": {"notes": ["Every transition is moved up by 2.20 eV, which makes the least direct gap 2.65 eV, as in HSE06. The band gap in HSE06 is 2.25 eV, and without a phonon or the flip of a spin nothing is absorbed between the two.", "The transition across r²SCAN's least direct gap, at the zone-boundary point k = (0, 1, 0), is weak: its Kane energy 2|p|²/m is 0.01 eV, as a mean over polarisations. The first transition at that point whose mean Kane energy is 1 eV or more lies 2.40 eV higher.", "Some polarisation reaches 1 per μm at 2.72 eV, but from 3.49 to 4.52 eV none does, and only at 4.63 eV do they all. The first polarisation lies at 9° from a and the last along b, 90° apart. In between, the strongest absorption falls back to 0.01 per μm, at 4.32 eV.", "Up to 10 eV, the mean ε₂, smoothed by 0.1 eV, has peaks of 0.25 at 3.1 eV, 11 at 5.2 eV, 9.0 at 7.0 eV and 7.4 at 9.3 eV.", "The mean index rises by 0.0812 from 656 to 486 nm, for an Abbe number of 17.3, which doesn't count, since the crystal absorbs at or near those wavelengths.", "Sunlight (AM1.5G) offers 9.7 mA/cm² above the band gap of 2.25 eV, of which a film 500 nm thick on a mirror, with no reflection at its front, absorbs 2.7 by direct transitions. With only the radiative loss of a perfect absorber with that gap, a film's efficiency would be 4.8%. That is as uncertain as the absorption near the edge.", "The shift exceeds the gap that it corrects, so the strength of the absorption near the edge is uncertain. Where that absorption is strong, the index is uncertain too, even at long wavelengths. In a magnet one shift for all transitions is crude, and those within an ion's own shell, which colour many such crystals, are missing. r²SCAN misplaces the f levels of Ce, so the transitions from or to them are unreliable.", "A weaker band lies below the main absorption, and the onset at 1 per μm may be either's.", "The remaining notes are on the crystal's structure and ground state.", "The magnetic order is undecided, since the lowest states are too close to rank with confidence."]}, "run_times": {"this_property": ["HSE06 single point with band energies (12 atoms, 3×3×3 k-mesh, bands at 5 k-points, spin-polarised): 15 min on 16 vCPUs (Intel Xeon).", "r²SCAN single point with independent-particle optics, 2 runs (12 atoms, 160 k-points, spin-polarised): 87 s (1 k-point for the optics, 38 empty bands) and 14 min (73 empty bands, k·p interpolation between the k-points) on 16 vCPUs (Intel Xeon).", "Together these used 8.0 vCPU-hours."]}}